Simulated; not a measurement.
{"formula": "NaLi2ICl6", "space_group": "P1", "property": "refractive index and optical absorption", "method": {"name": "r²SCAN+rVV10 by independent particles, moved to HSE06's gap, without excitons, local fields, phonons or spin–orbit coupling", "program": "dft", "known_error": "In our tests on 54 crystals with direct gaps over 1.2 eV, it missed the refractive index measured below the gap by 3% on average, while Abbe numbers were about a quarter too high, and absorption near the edge was often only half the measured."}, "notes": ["Local fields, which are strong in a molecule or a molecular ion, would lower the index most along its bonds, and can halve the birefringence. If p, d or f levels of I form a band edge, spin–orbit coupling mixes them, which can brighten a weak or forbidden transition, though not one that parity forbids.", "The onsets share the error of HSE06's gap. In our tests on 150 semiconductors to which it gave 1 to 4 eV, HSE06 missed the measured gap by 0.3 eV on average, and was up to about 1 eV too narrow in ionic ones.", "Coordinates of k are in the reciprocal axes of the conventional cell.", "The remaining notes are on the crystal's structure and ground state.", "The gap of a halide in r²SCAN+rVV10 is typically 25 to 35% too narrow, by our tests."], "caution": "Some of these results are doubtful; see the notes after them.", "values": {"refractive_index_at_long_wavelengths": 1.93, "electronic_permittivity": 3.74, "refractive_index_at_589_nm": 2.04, "refractive_index_at_589_nm_by_polarisation": {"at 53° from c": 1.62, "at 25° from b": 2.17, "at 41° from c": 2.27}, "birefringence_at_long_wavelengths": 0.521, "birefringence_at_589_nm": 0.653, "abbe_number": 11, "onset_of_direct_absorption_at_1_per_μm_eV": 3.31, "onset_above_band_gap_eV": 0.17, "onset_of_direct_absorption_at_10_per_μm_eV": 3.74, "direct_absorption_at_589_nm_per_μm": 0, "efficiency_of_an_ideal_solar_cell_0.5_μm_thick_by_direct_absorption_percent": 2.1}, "structure": {"cell": {"a": 6.765, "b": 6.861, "c": 6.572, "alpha": 89.15, "beta": 64.81, "gamma": 68.69}, "sites": [["Na", "1a", 0, 0, 0], ["Li", "1a", 0.4817, 0.3304, 0.8067], ["Li", "1a", 0.4662, 0.8201, 0.2004], ["I", "1a", 0.9993, 0.5199, 0.5056], ["Cl", "1a", 0.2103, 0.249, 0.7042], ["Cl", "1a", 0.1752, 0.7666, 0.5605], ["Cl", "1a", 0.3888, 0.6665, -0.0409], ["Cl", "1a", 0.5577, 0.0985, 0.0455], ["Cl", "1a", 0.831, 0.2667, 0.4356], ["Cl", "1a", 0.7692, 0.7882, 0.3462]], "relaxed_in": "r²SCAN+rVV10", "starting_structure": "a calculated one from the Alexandria database"}, "ground_state": {"method": "r²SCAN+rVV10", "program": "dft", "energy_above_hull_meV_per_atom": 76, "magnetic_order": "none"}, "notes_on_the_results": {"notes": ["Every transition is moved up by 0.83 eV, which makes the least direct gap 3.23 eV, as in HSE06. The band gap in HSE06 is 3.14 eV, and without phonons nothing is absorbed between the two.", "The transition across r²SCAN+rVV10's least direct gap, at the zone-boundary point k = (0, 0.5, 0), is weak: its Kane energy 2|p|²/m is 0.02 eV, as a mean over polarisations. The first transition at that point whose mean Kane energy is 1 eV or more lies 0.55 eV higher.", "The polarisations' onsets lie close together: their spread, from where one reaches 1 per μm to where all do, is 0.04 eV.", "Up to 10 eV, the mean ε₂, smoothed by 0.1 eV, has peaks of 5.5 at 4.7 eV and 3.5 at 5.9 eV.", "Sunlight (AM1.5G) offers 1.2 mA/cm² above the band gap of 3.14 eV, of which a film 500 nm thick on a mirror, with no reflection at its front, absorbs 0.8 by direct transitions. With only the radiative loss of a perfect absorber with that gap, a film's efficiency would be 2.1%.", "Spin–orbit coupling, which is left out, narrows the least direct gap by 0.11 eV, and may move the onsets by as much.", "The remaining notes are on the crystal's structure and ground state.", "The crystal's relaxation moved far from the starting structure."]}, "run_times": {"this_property": ["HSE06 single point with band energies (10 atoms, 48 k-points, bands at 6 k-points): 23 s on 16 vCPUs (Intel Xeon).", "r²SCAN+rVV10 single point with independent-particle optics (10 atoms, 64 k-points, 84 bands, k·p interpolation between the k-points): 1.8 min on 4 vCPUs (Intel Xeon).", "r²SCAN+rVV10 single point with independent-particle optics (10 atoms, 64 k-points, 1 k-point for the optics, 18 empty bands): 83 s on 4 vCPUs (Intel Xeon).", "Together these used 19 vCPU-minutes."]}}